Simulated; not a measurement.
{"formula": "Cu3Au", "space_group": "Pm-3m", "property": "surface energy and work function", "of": {"face": "(1 1 0)", "termination": "half a plane of Cu, with CuAu at 1.32 Å beneath it as cut"}, "method": {"name": "r²SCAN on a slab", "program": "dft", "known_error": "In our r²SCAN tests, work functions were 0.2 eV too low on average and up to 0.7 (37 faces of 16 crystals), and five elements' mean surface energies within 21% of measurement; compounds' are untested."}, "notes": ["The surface stress is rough: in our test on one face of a metal, it went from 0.8 to 1.9 N/m with the mesh and the thickness.", "The cut leaves half of one plane on each side, and a face that ends in a whole plane can have very different values.", "The cut breaks 30.4 Cu–Au (2.64 Å) and 30.4 Cu–Cu (2.64 Å) bonds per nm², for the two new faces together.", "The slab is bare and stoichiometric. A learned potential (PET-OMat) chose its cut and starting positions, from which r²SCAN relaxed it. A reconstruction may have been missed, and no other thickness was tried.", "The values leave out spin–orbit coupling."], "values": {"surface_energy_J_per_m2": 1.54, "work_function_eV": 4.6, "tensile_surface_stress_averaged_over_directions_N_per_m": 1.8, "outer_atoms_move_out_from_slab_middle_A": {"Cu": -0.26}}, "structure": {"cell": {"a": 3.734}, "sites": [["Cu", "3c", 0, 0.5, 0.5], ["Au", "1a", 0, 0, 0]], "relaxed_in": "r²SCAN", "starting_structure": "a measured one from the Crystallography Open Database", "slab": {"atoms": 48, "thickness_A": 15.8, "surface_cell": {"a": 5.28, "b": 7.47, "gamma": 90.0}}}, "ground_state": {"method": "r²SCAN", "program": "dft", "energy_above_hull_meV_per_atom": 0, "magnetic_order": "none"}, "notes_on_the_results": {"notes": ["Another cut of this face gives 1.57 J/m², as the mean of its two sides."]}, "run_times": {"this_property": ["The learned potential PET-OMat, screening and relaxations of candidate slabs, 3 runs (at most 112 atoms): from 31 s (1 face) to 65 s (8 faces) on 16 vCPUs, summing to 2.2 min.", "r²SCAN relaxation in a fixed cell, 4 runs (cell with vacuum): from 44 s (28 atoms, 49 k-points, 4 steps) to 4.3 min (48 atoms, 35 k-points, 4 steps) on 16 vCPUs (AMD EPYC), summing to 8.3 min.", "r²SCAN single point, 3 runs (cell with vacuum): from 25 s (28 atoms, 121 k-points) to 3.2 min (48 atoms, 88 k-points) on 16 vCPUs (AMD EPYC), summing to 4.9 min.", "r²SCAN single point, 5 runs: from 31 s (4 atoms, 4,050 k-points) to 4.3 min (8 atoms, 2,200 k-points) on 4 vCPUs (Intel Xeon), summing to 9.8 min.", "Together these used 4.8 vCPU-hours.", "These runs were for 4 cuts of its faces together."]}}